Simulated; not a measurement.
{"formula": "InGa3Te4", "space_group": "P6_3mc", "property": "refractive index and optical absorption", "method": {"name": "r²SCAN+rVV10 by independent particles, moved to HSE06's gap, without excitons, local fields, phonons or spin–orbit coupling", "program": "dft", "known_error": "In our tests on 54 crystals with direct gaps over 1.2 eV, it missed the refractive index measured below the gap by 3% on average, while Abbe numbers were about a quarter too high, and absorption near the edge was often only half the measured."}, "notes": ["Local fields would lower the index and the absorption most for light polarised perpendicular to its layers. In our tests on four layered semiconductors, that index less the one within the layers was 0.2 to 0.6 too high, so a large birefringence may be half the real one, and a small one many times too small or of the wrong sign. If p, d or f levels of Te form a band edge, spin–orbit coupling mixes them, which can shrink the spread between polarisations.", "The remaining notes are on the crystal's structure and ground state.", "Without spin–orbit coupling, a narrow gap in r²SCAN+rVV10 of a compound of Sb, Te, Hg or Tl can be too wide as well as too narrow."], "caution": "Some of these results are doubtful; see the notes after them.", "values": {"refractive_index_at_long_wavelengths": 2.99, "electronic_permittivity": 8.95, "refractive_index_at_589_nm": 3.4, "refractive_index_at_589_nm_by_polarisation": {"across c": 3.43, "along c": 3.34}, "birefringence_at_long_wavelengths": 0.04, "birefringence_at_589_nm": 0.083, "abbe_number": null, "onset_of_direct_absorption_at_1_per_μm_eV": 1.65, "onset_above_band_gap_eV": 0.73, "onset_of_direct_absorption_at_10_per_μm_eV": 2.82, "direct_absorption_at_589_nm_per_μm": 1.9, "efficiency_of_an_ideal_solar_cell_0.5_μm_thick_by_direct_absorption_percent": 15.8}, "structure": {"cell": {"a": 4.126, "c": 34.369}, "sites": [["In", "2a", 0, 0, 0], ["Ga", "2a", 0, 0, 0.0758], ["Ga", "2b", "1/3", "2/3", 0.2489], ["Ga", "2b", "1/3", "2/3", 0.3196], ["Te", "2a", 0, 0, 0.2131], ["Te", "2a", 0, 0, 0.3555], ["Te", "2b", "1/3", "2/3", 0.457], ["Te", "2b", "1/3", "2/3", 0.6119]], "relaxed_in": "r²SCAN+rVV10", "starting_structure": "a calculated one, made by putting other elements into a structure from the Materials Project or the Crystallography Open Database and relaxing it with the learned potential PET-OMat"}, "ground_state": {"method": "r²SCAN+rVV10", "program": "dft", "energy_above_hull_meV_per_atom": 17, "magnetic_order": "none"}, "notes_on_the_results": {"notes": ["Every transition is moved up by 0.32 eV, which makes the least direct gap 1.19 eV, as in HSE06. The band gap in HSE06 is 0.91 eV, and without phonons nothing is absorbed between the two.", "The transition across r²SCAN+rVV10's least direct gap, at Γ, is allowed: its Kane energy 2|p|²/m is 2.43 eV, as a mean over polarisations (0.00 across c and 7.3 along c).", "Direct absorption that is under 1 per μm, but can still matter in a thick piece, begins at the least direct gap of 1.19 eV.", "Some polarisation reaches 1 per μm at 1.23 eV, and at 2.16 eV all of them do, a spread of 0.94 eV. By axis, it is first reached at 2.16 eV across c and 1.23 eV along c.", "Up to 8 eV, the mean ε₂, smoothed, has a peak of 24 at 4.1 eV.", "Light of 589 nm lies above the direct gap, so the index there is the real part of a complex one, which we haven't tested and which can change fast with the wavelength. The mean index rises by 0.4090 from 656 to 486 nm, for an Abbe number of 5.9, which doesn't count, since the crystal absorbs at or near those wavelengths.", "Sunlight (AM1.5G) offers 52.1 mA/cm² above the band gap of 0.91 eV, of which a film 500 nm thick on a mirror, with no reflection at its front, absorbs 28.1 by direct transitions. With only the radiative loss of a perfect absorber with that gap, a film's efficiency would be 15.8%.", "Spin–orbit coupling, which is left out, narrows the least direct gap by 0.11 eV, and may move the onsets by as much.", "The onsets share the error of HSE06's gap. In our tests on 27 semiconductors to which it gave under 1 eV, HSE06 missed the measured gap by 0.2 eV on average."]}, "run_times": {"this_property": ["HSE06 single point with band energies (16 atoms, 49 k-points, bands at 3 k-points): 62 s on 16 vCPUs (AMD EPYC).", "r²SCAN+rVV10 single point with independent-particle optics, 2 runs (16 atoms, 81 k-points): 1.7 min (1 k-point for the optics, 26 empty bands) and 14 min (88 empty bands) on 4 vCPUs (AMD EPYC).", "Together these used 78 vCPU-minutes."]}}